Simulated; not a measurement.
{"formula": "Ba2SnAsP", "space_group": "P2_1/m", "property": "effective masses", "method": {"name": "r²SCAN+rVV10 without spin–orbit coupling or phonons, as the bare bands' conductivity masses, averaged over each edge's carriers at 300 K", "program": "The DFT code and BoltzTraP2 26.3.1"}, "notes": ["A carrier's mass is the harmonic mean over directions.", "The distance to the next band is the least at one k-point, among the states within 0.1 eV of the edge.", "Coordinates of k are in the reciprocal axes of the conventional cell."], "caution": "Some of these results are doubtful; see the notes after them.", "structure": {"cell": {"a": 8.172, "b": 4.333, "c": 9.141, "beta": 89.96}, "sites": [["Ba", "2e", 0.2142, 0.25, 0.4702], ["Ba", "2e", 0.2402, 0.25, 0.9947], ["Sn", "2e", 0.5792, 0.25, 0.3086], ["As", "2e", 0.8973, 0.25, 0.2513], ["P", "2e", 0.5718, 0.25, 0.8017]], "relaxed_in": "r²SCAN+rVV10", "starting_structure": "a calculated one from the Alexandria database"}, "values": {"electron_mass_mₑ": 0.5, "electron_masses_by_direction_mₑ": {"along b": 0.18, "at 12° from c": 3.4, "at 12° from the normal to the bc plane": 4.5}, "electron_density_of_states_mass_mₑ": 1.9, "effective_density_of_conduction_states_at_300_K_per_cm3": 6.5e+19, "conduction_bottom_at": "zone-boundary point k = (0.5, 0, 0.5)", "distance_to_the_next_conduction_band_eV": 0.32, "hole_mass_mₑ": 0.91, "hole_masses_by_direction_mₑ": {"at 23° from [101]": 0.52, "along b": 1.2, "at 17° from [10−1]": 1.9}, "hole_density_of_states_mass_mₑ": 1.7, "effective_density_of_valence_states_at_300_K_per_cm3": 5.6e+19, "valence_top_at": "near k = (0, 0.07, 0.5)", "distance_to_the_next_valence_band_eV": 0.18}, "ground_state": {"method": "r²SCAN+rVV10", "program": "dft", "energy_above_hull_meV_per_atom": 92, "magnetic_order": "none"}, "notes_on_the_results": {"notes": ["The gap of these bands, 0.19 eV, is well under HSE06's with spin–orbit coupling, 0.43, so a light band's mass is probably too light.", "The remaining notes are on the crystal's structure and ground state.", "The crystal's relaxation moved far from the starting structure.", "In r²SCAN+rVV10, a gap as narrow as this crystal's is often half the real one, or less."], "on_the_method": {"known_error": "These bands' gap is far from HSE06's, which our tests don't cover, and a light band's mass can then be off by a factor of two or more."}}, "run_times": {"this_property": ["r²SCAN+rVV10 single point with band energies, 6 runs (10 atoms, 72 k-points): from 8 s (bands at 52 k-points) to 19 s (bands at 320 k-points) on 16 vCPUs (AMD EPYC), summing to 84 s.", "r²SCAN+rVV10 single point with band energies (10 atoms, 72 k-points, bands at 2 k-points): 11 s on 4 vCPUs (AMD EPYC).", "BoltzTraP2, band interpolation and Boltzmann transport (10 atoms, 4 bands, 792 irreducible k-points): 27 s on 4 vCPUs (Intel Xeon).", "Together these used 25 vCPU-minutes."]}}